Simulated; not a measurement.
{"formula": "RbGeI3", "space_group": "Pna2_1", "property": "electric field gradients and quadrupole couplings", "method": {"name": "r²SCAN+rVV10", "program": "dft", "known_error": "In our tests on 74 crystals, 83 quadrupole couplings of various elements lay typically 10% from the measured ones, and within 25% four times in five, though small ones can be far off."}, "notes": ["The gradients are for atoms at rest. Vzz is the tensor's principal value of largest size. A coupling is the size of eQVzz/h, for the isotope's tabulated quadrupole moment Q (Stone, IAEA, INDC(NDS)-0833, 2021). A site's number counts its element's sites in the structure's order.", "Spin–orbit coupling is left out, which can move the gradients at and beside I. In our tests it moved some heavy elements' by next to nothing, and Bi's in Bi₂Se₃ by over half.", "The remaining notes are on the crystal's structure and ground state.", "The gap of a halide in r²SCAN+rVV10 is typically 25 to 35% too narrow, by our tests.", "With spin–orbit coupling a gap in r²SCAN+rVV10 is usually too narrow, so it needn't be nearer the real one than the gap without."], "caution": "The crystal's structure or ground state is in some doubt; see the notes after the results.", "values": {"sites": {"Rb": {"Vzz_1e21_V_per_m2": 0.67, "asymmetry": 0.39, "isotope": "87Rb", "quadrupole_coupling_size_MHz": 2.18, "highest_NQR_line_MHz": 1.12}, "Ge": {"Vzz_1e21_V_per_m2": -2.12, "asymmetry": 0.69, "isotope": "73Ge", "quadrupole_coupling_size_MHz": 10.1, "highest_NQR_line_MHz": 1.61}, "I1": {"Vzz_1e21_V_per_m2": 45.6, "asymmetry": 0.15, "Vzz_axis": "towards a neighbouring Ge", "isotope": "127I", "quadrupole_coupling_size_MHz": 759, "highest_NQR_line_MHz": 227}, "I2": {"Vzz_1e21_V_per_m2": 42.1, "asymmetry": 0.12, "Vzz_axis": "towards a neighbouring Ge", "isotope": "127I", "quadrupole_coupling_size_MHz": 700, "highest_NQR_line_MHz": 210}, "I3": {"Vzz_1e21_V_per_m2": 44.2, "asymmetry": 0.1, "Vzz_axis": "towards a neighbouring Ge", "isotope": "127I", "quadrupole_coupling_size_MHz": 736, "highest_NQR_line_MHz": 220}}}, "structure": {"cell": {"a": 8.651, "b": 7.94, "c": 11.835}, "sites": [["Rb", "4a", 0.0927, 0.0416, 0], ["Ge", "4a", 0.0352, 0.5207, 0.2287], ["I", "4a", 0.0051, 0.5852, 1.0009], ["I", "4a", 0.1883, 0.8137, 0.2854], ["I", "4a", 0.1996, 0.8226, 0.7108]], "relaxed_in": "r²SCAN+rVV10", "starting_structure": "a calculated one from the Materials Cloud three-dimensional crystals database, as copied in the data set Massive Atomic Diversity"}, "ground_state": {"method": "r²SCAN+rVV10", "program": "dft", "energy_above_hull_meV_per_atom": 9, "magnetic_order": "none"}, "notes_on_the_results": {"notes": ["By Löwdin's projections, I1's p orbital along the axis of Vzz holds 1.51 electrons, and the two across it 1.91 each on average; I2's p orbital along the axis of Vzz holds 1.52 electrons, and the two across it 1.90 each on average; I3's p orbital along the axis of Vzz holds 1.53 electrons, and the two across it 1.92 each on average. These counts move charge from anions to cations, so they compare only between sites with like neighbours, and to about 0.03 electron. In our tests such counts followed large changes of a gradient, but not always those of about 10%.", "The remaining notes are on the crystal's structure and ground state.", "The crystal lies 9 meV per atom above another structure of this formula, one from the Materials Project in space group P2_12_12_1.", "The ground state's band edges weren't searched for again with spin–orbit coupling, so its gap with that may be too wide."]}, "run_times": {"this_property": ["r²SCAN+rVV10 single point with electric field gradients (20 atoms, 72 k-points): 19 s on 16 vCPUs (AMD EPYC).", "r²SCAN+rVV10 single point (20 atoms, 72 k-points): 85 s on 16 vCPUs (Intel Xeon).", "Together these used 28 vCPU-minutes."]}}